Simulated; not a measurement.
{"formula": "Cr0.25Mn0.75Si", "space_group": "P2_13", "property": "random alloy", "of": {"alloy": "Cr1-xMnxSi", "x": 0.75}, "method": {"name": "r²SCAN on a special quasirandom cell of 64 atoms, at 0 K and without the entropy of mixing", "program": "The DFT code, and icet 4.0 for the arrangement", "known_error": "We have no test on such alloys, and in our tests on eight alloys of two metals, the mixing energy missed the measured or fitted one by 17 meV per atom on average, and by 48 in Cu–Au."}, "notes": ["In our tests on metals, r²SCAN made strong magnets' moments 14% too large on average, and gave moments to many that have no magnetic order, which can also shift a mixing energy.", "r²SCAN puts the magnetic metals Cr, Fe and Co too low in energy beside many of their compounds, so one that has been made can seem unstable, most of all where that element is among its competing phases. In our tests, the formation energies of CoSb, Co₂P, Zr₂Co, HfCo₂, FeGe, FeSi and Cr₃Si lay about 0.1 to 0.2 eV per atom above measured ones, but those of Pt's alloys with Cr or Fe (CrPt₃, FePt, FePt₃ and Fe₃Pt) lay about as far below."], "structure": {"cell": {"a": 4.562}, "sites": [[{"Cr": 0.25, "Mn": 0.75}, "4a", 0.1119, 0.1119, 0.1119], ["Si", "4a", 0.405, 0.405, 0.405]], "relaxed_in": "r²SCAN", "starting_structure": "one between the relaxed CrSi and MnSi, both begun in the structure of CrSi, which is a measured one from the Crystallography Open Database"}, "values": {"mixing_energy_meV_per_atom": 0.7, "interaction_parameter_eV_per_shared_site": 0.008, "formation_energy_eV_per_atom": -0.29, "net_spin_moment_μB_per_atom": 0.88, "mean_sizes_of_spin_moments_in_atomic_spheres_μB": {"Cr": 1.23, "Mn": 2.08, "Si": 0.1}, "density_g_per_cm3": 5.76, "volume_Å3_per_atom": 11.87, "volume_above_vegards_law_percent": -0.7}, "ground_state": {"method": "r²SCAN", "program": "dft", "energy_above_hull_meV_per_atom": 41}, "notes_on_the_results": {"notes": ["Among measured and predicted phases the hull is of Mn5Si3 (P6_3/mcm), CrSi2 (I4/mmm) and MnSi (P2_13), and lies 40 meV per atom below the end members in this structure, from which the mixing energy is taken.", "The mixing energy takes the end members on the cell's own k-points, and would be 0.6 meV per atom with them on their usual meshes. In our tests on small cells of metals, the k-points left errors of up to 4 meV per atom in the mixing energy.", "The cell's spins were started in the ferromagnetic order that was found for MnSi, but any on Cr as they lie in CrSi. No other start was tried, so a lower state may exist, and a real alloy's spins may be disordered. The mixing energy is taken from each end member's own lowest state, which for CrSi is ferrimagnetic.", "The structure is the supercell's average, in CrSi's symmetry, and the atoms lie up to 0.04 Å from its sites. A learned potential took the relaxation's first steps, and DFT finished it.", "The formation energy is relative to antiferromagnetic bcc Cr, antiferromagnetic δ-Mn (lower in r²SCAN than its usual form) and diamond Si.", "The CrSi₂ on the hull lies 21 meV per atom below a measured form, which is in space group P6_422 (COD 1532201)."]}, "run_times": {"this_property": ["r²SCAN single point, 20 runs: from 6 s (8 atoms, 5×5×5 k-mesh, spin-polarised) to 39 s (16 atoms, 216 k-points, spin-polarised, light settings) on 4 vCPUs, summing to 7.3 min.", "r²SCAN single point, 2 runs (spin-polarised): 19 s (16 atoms, 448 k-points) and 21 s (8 atoms, 1,024 k-points) on 16 vCPUs (Intel Xeon).", "r²SCAN single point, 2 runs (16 atoms, 512 k-points, spin-polarised): 4 s each on one H100 GPU.", "r²SCAN relaxation, 4 runs (spin-polarised): from 21 s to 83 s (both of those: 8 atoms, 432 k-points, 6 steps) on 4 vCPUs, summing to 3.6 min.", "r²SCAN relaxation (16 atoms, 196 k-points, spin-polarised, 7 steps): 5 s on one H100 GPU.", "r²SCAN relaxation, 3 runs (spin-polarised): from 34 s (8 atoms, 432 k-points, 7 steps) to 1.8 min (16 atoms, 196 k-points, 7 steps) on 16 vCPUs, summing to 3.0 min.", "r²SCAN single point with band energies (8 atoms, 1,024 k-points, bands at 342 k-points, spin-polarised): 56 s on 4 vCPUs (AMD EPYC 9R45).", "The learned potential PET-OMat, first guess at the structure, which DFT may not use (8 atoms): 8 s on 4 vCPUs (AMD EPYC).", "r²SCAN single point, 5 runs (8 atoms): from 6 s (5×5×5 k-mesh, spin-polarised) to 15 s (1,024 k-points, spin-polarised) on 4 vCPUs (AMD EPYC), summing to 44 s.", "r²SCAN single point, 15 runs (spin-polarised): from 8 s (8 atoms, 432 k-points, light settings) to 7.4 min (64 atoms, 150 k-points) on 16 vCPUs (AMD EPYC), summing to 12 min.", "r²SCAN relaxation, 4 runs (spin-polarised): from 9 s (8 atoms, 432 k-points, 6 steps) to 8.4 min (64 atoms, 4×4×4 k-mesh, 5 steps) on 16 vCPUs, summing to 10 min.", "r²SCAN single point with band energies (8 atoms, 1,024 k-points, bands at 121 k-points, spin-polarised): 12 s on 16 vCPUs (AMD EPYC).", "The learned potential PET-OMat, relaxations of the shaken end members, with the choice of their supercell (64 atoms): 18 s on 4 vCPUs (AMD EPYC).", "icet and the learned potential PET-OMat, search for a special quasirandom structure, and its relaxation to start DFT from (64 atoms): 25 s on 4 vCPUs (AMD EPYC).", "Together these used 7.7 vCPU-hours and 13 s of an H100.", "Its runs, timed or not, include those on its pure end members."]}}